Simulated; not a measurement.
{"formula": "Ru2HfSi", "space_group": "Cmcm", "property": "plasma frequency and Fermi velocity", "method": {"name": "r²SCAN", "program": "The DFT code and BoltzTraP2 26.3.1", "known_error": "In our tests on 28 metals, its plasma frequencies missed the measured ones by 13% in the median and were mostly too high, most of all in the magnets Fe and FeSn, at 1.7 and 2.6 times the measured."}, "notes": ["BoltzTraP2 interpolated the bands from 770 irreducible k-points. The sums over the Fermi surface are at 300 K, without spin–orbit coupling. The plasma frequency is Drude's, unscreened. All electrons are taken to have one mean free path λ, which isn't calculated. Correlations that make electrons heavier are left out."], "values": {"plasma_frequency_eV": 3.11, "rms_fermi_velocity_1e5_m_per_s": 3.11, "resistivity_times_mean_free_path_1e-16_ohm_m2": 17.1, "lowest_plasma_frequency_eV": 2.8, "highest_plasma_frequency_eV": 3.48, "resistivity_times_mean_free_path_along_best_axis_1e-16_ohm_m2": 15.1, "resistivity_times_mean_free_path_along_worst_axis_1e-16_ohm_m2": 19.2}, "structure": {"cell": {"a": 3.13, "b": 10.379, "c": 7.336}, "sites": [["Ru", "8f", 0, 0.138, 0.0395], ["Hf", "4c", 0, 0.4614, 0.25], ["Si", "4c", 0, 0.7376, 0.25]], "relaxed_in": "r²SCAN", "starting_structure": "a calculated one from the Alexandria database"}, "ground_state": {"method": "r²SCAN", "program": "dft", "energy_above_hull_meV_per_atom": 83, "magnetic_order": "none"}, "notes_on_the_results": {"notes": ["The plasma frequency is 3.48 eV along c, 3.02 along a and 2.80 along b, with a root mean square of 3.11. On their own k-mesh, these sums have 0.57 states per eV and atom at the Fermi level.", "The resistivity times λ is 15.1 × 10⁻¹⁶ Ω m² along c, 17.7 along a and 19.2 along b, with a harmonic mean of 17.1.", "The remaining notes are on the crystal's structure and ground state.", "The crystal lies 83 meV per atom above another structure of this formula, one from the Materials Project in space group Fm-3m."]}, "run_times": {"this_property": ["r²SCAN single point with band energies (8 atoms, 432 k-points, bands at 120 k-points): 30 s on 4 vCPUs (Intel Xeon).", "r²SCAN single point with band energies, 4 runs (8 atoms, 432 k-points): from 6 s (bands at 306 k-points) to 9 s (bands at 320 k-points) on 16 vCPUs, summing to 29 s.", "BoltzTraP2, band interpolation and Boltzmann transport, 3 runs (8 atoms, 4 bands): from 3 s (120 irreducible k-points) to 7 s (770 irreducible k-points) on 4 vCPUs (AMD EPYC), summing to 14 s.", "Together these used 11 vCPU-minutes."]}}